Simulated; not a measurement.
{"formula": "Sc6Cu5", "space_group": "Immm", "property": "electric field gradients and quadrupole couplings", "method": {"name": "r²SCAN", "program": "dft", "known_error": "In our tests on 74 crystals, 83 quadrupole couplings of various elements lay typically 10% from the measured ones, and within 25% four times in five, though small ones can be far off."}, "notes": ["The gradients are for atoms at rest. Vzz is the tensor's principal value of largest size. A coupling is the size of eQVzz/h, for the isotope's tabulated quadrupole moment Q (Stone, IAEA, INDC(NDS)-0833, 2021). A site's number counts its element's sites in the structure's order."], "caution": "Some of these results are doubtful; see the notes after them.", "structure": {"cell": {"a": 4.515, "b": 6.481, "c": 13.6}, "sites": [["Sc", "4g", 0, 0.2514, 0], ["Sc", "8l", 0, 0.247, 0.3378], ["Cu", "2b", 0, 0.5, 0.5], ["Cu", "4i", 0, 0, 0.1727], ["Cu", "4j", 0.5, 0, 0.3211]], "relaxed_in": "r²SCAN", "starting_structure": "a calculated one from the Alexandria database"}, "values": {"sites": {"Sc1": {"Vzz_1e21_V_per_m2": -2.0, "asymmetry": 0.78, "isotope": "45Sc", "quadrupole_coupling_size_MHz": 10.6, "highest_NQR_line_MHz": 2.13}, "Sc2": {"Vzz_1e21_V_per_m2": 2.17, "asymmetry": 0.3, "isotope": "45Sc", "quadrupole_coupling_size_MHz": 11.5, "highest_NQR_line_MHz": 2.45}, "Cu1": {"Vzz_1e21_V_per_m2": 1.92, "asymmetry": 0.86, "Vzz_axis": "along c", "isotope": "63Cu", "quadrupole_coupling_size_MHz": 10.2, "highest_NQR_line_MHz": 5.71}, "Cu2": {"Vzz_1e21_V_per_m2": 1.04, "asymmetry": 0.09, "Vzz_axis": "along b", "isotope": "63Cu", "quadrupole_coupling_size_MHz": 5.52, "highest_NQR_line_MHz": 2.76}, "Cu3": {"Vzz_1e21_V_per_m2": -0.99, "asymmetry": 0.45, "Vzz_axis": "along c", "isotope": "63Cu", "quadrupole_coupling_size_MHz": 5.26, "highest_NQR_line_MHz": 2.72}}}, "ground_state": {"method": "r²SCAN", "program": "dft", "energy_above_hull_meV_per_atom": 66, "magnetic_order": "none"}, "notes_on_the_results": {"notes": ["By Löwdin's projections, Cu1's d orbitals hold 9.67 electrons, and dxy + dx²−y² − (dxz + dyz)/2 − dz² is −0.01, with z along the axis of Vzz; Cu2's d orbitals hold 9.67 electrons, and dxy + dx²−y² − (dxz + dyz)/2 − dz² is −0.01, with z along the axis of Vzz; Cu3's d orbitals hold 9.67 electrons, and dxy + dx²−y² − (dxz + dyz)/2 − dz² is 0.00, with z along the axis of Vzz. These counts move charge from anions to cations, so they compare only between sites with like neighbours, and to about 0.03 electron. A positive imbalance makes Vzz more positive, but uneven p orbitals, which aren't counted, often outweigh it.", "At Sc1 and Sc2, a coarser mesh of k-points may change the gradient by up to a quarter, or by 0.04 × 10²¹ V/m² where it is small.", "Where the asymmetry is near 1, Vzz's sign and axis say little."]}, "run_times": {"this_property": ["r²SCAN single point with electric field gradients (11 atoms, 960 k-points): 34 s on 16 vCPUs (Intel Xeon).", "r²SCAN single point with electric field gradients (11 atoms, 480 k-points): 67 s on 4 vCPUs (Intel Xeon).", "r²SCAN single point (11 atoms, 480 k-points): 99 s on 4 vCPUs (Intel Xeon).", "Together these used 20 vCPU-minutes."]}}